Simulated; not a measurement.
{"formula": "C6H2Cl3OTl", "space_group": "C2/c", "property": "surface energy and band edges", "of": {"face": "(1 0 -1)", "termination": "H, with Cl at 0.25 Å beneath it as cut"}, "method": {"name": "r²SCAN+rVV10 on a slab, with HSE06 for the band edges that are marked so", "program": "dft", "known_error": "In our tests on ten faces, ionisation energies were on average 0.4 eV off in HSE06 and 0.8 in r²SCAN, and up to 1.1 and 1.7 too low (MgO), and seven faces' affinities 0.3 and 0.4 eV off on average, and up to 0.9 and 1.2; the surface energy is untested."}, "notes": ["Layers, chains or molecules can stay where the learned potential left them, with forces under the limit, so the outer atoms' moves are unsure.", "The cut breaks no bond between nearest neighbours.", "The slab is bare and stoichiometric. A learned potential (PET-OMat) chose its cut and starting positions, from which r²SCAN+rVV10 relaxed it, with its middle held. A reconstruction may have been missed.", "The remaining notes are on the crystal's structure and ground state.", "The gap in r²SCAN+rVV10 is typically 20 to 30% too narrow, by our tests.", "With spin–orbit coupling a gap in r²SCAN+rVV10 is usually too narrow, so it needn't be nearer the real one than the gap without."], "caution": "The crystal's structure or ground state is in some doubt; see the notes after the results.", "structure": {"cell": {"a": 30.305, "b": 3.744, "c": 16.165, "beta": 121.79}, "sites": [["Tl", "8f", 0.0125, 0.2153, 0.1179], ["H", "8f", 0.1813, 0.3547, 0.9444], ["H", "8f", 0.2141, 0.2658, 0.7222], ["C", "8f", 0.0995, 0.3952, 0.0327], ["C", "8f", 0.1188, 0.3385, 0.9706], ["C", "8f", 0.1371, 0.4572, 0.6238], ["C", "8f", 0.1692, 0.409, 0.9952], ["C", "8f", 0.1878, 0.3807, 0.6514], ["C", "8f", 0.2035, 0.4502, 0.5866], ["O", "8f", 0.0516, 0.326, 0.0074], ["Cl", "8f", 0.0756, 0.1749, 0.8539], ["Cl", "8f", 0.1187, 0.3571, 0.7064], ["Cl", "8f", 0.2331, 0.1468, 0.3789]], "relaxed_in": "r²SCAN+rVV10", "starting_structure": "a measured one from the Crystallography Open Database", "slab": {"atoms": 156, "thickness_A": 24.2, "surface_cell": {"a": 3.74, "b": 25.76, "gamma": 90.0}}}, "values": {"surface_energy_J_per_m2": 0.12, "ionisation_energy_eV": 5.18, "electron_affinity_eV": 2.44, "ionisation_energy_hse06_eV": 5.54, "electron_affinity_hse06_eV": 2.18, "gap_at_face_eV": 2.74, "tensile_surface_stress_averaged_over_directions_N_per_m": -0.1, "outer_atoms_move_out_from_slab_middle_A": {"H": 0.02}}, "ground_state": {"method": "r²SCAN+rVV10", "program": "dft", "energy_above_hull_meV_per_atom": 316, "magnetic_order": "none"}, "notes_on_the_results": {"notes": ["The values leave out spin–orbit coupling, which takes the crystal's gap from 2.74 to 2.53 eV, and can move both band edges.", "The remaining notes are on the crystal's structure and ground state.", "The ground state's band edges weren't searched for again with spin–orbit coupling, so its gap with that may be too wide."]}, "run_times": {"this_property": ["The learned potential PET-OMat, first guess at the structure, which DFT may not use (52 atoms): 20 s on 4 vCPUs (AMD EPYC).", "The learned potential PET-OMat, screening and relaxations of candidate slabs, 4 runs: from 4.0 min (at most 128 atoms, 1 face) to 15 min (at most 200 atoms, 6 faces) on 16 vCPUs (AMD EPYC), summing to 38 min.", "r²SCAN+rVV10 relaxation in a fixed cell, 8 runs (cell with vacuum): from 27 s (52 atoms, 10 k-points, 11 steps) to 2.9 min (104 atoms, 10 k-points, 10 steps) on 16 vCPUs, summing to 12 min.", "r²SCAN+rVV10 single point, 15 runs: from 8 s (52 atoms, 18 k-points) to 79 s (156 atoms, 6 k-points, cell with vacuum) on 16 vCPUs, summing to 7.7 min.", "r²SCAN+rVV10 single point with band energies, 5 runs: from 21 s (52 atoms, 20 k-points, bands at 1 k-point) to 4.9 min (156 atoms, 6 k-points, bands at 15 k-points, cell with vacuum) on 16 vCPUs (Intel Xeon), summing to 13 min.", "HSE06 single point with band energies (52 atoms, 12 k-points, bands at 3 k-points): 60 s on 32 vCPUs (Intel Xeon).", "HSE06 single point, 4 runs (4 k-points, cell with vacuum): from 28 s (52 atoms) to 2.6 min (104 atoms) on 16 vCPUs, summing to 6.0 min.", "Together these used 21 vCPU-hours.", "These runs were for 4 cuts of its faces together."]}}